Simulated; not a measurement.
{"formula": "TlGdZnSe3", "space_group": "Cmcm", "property": "effective masses", "method": {"name": "r²SCAN+rVV10 without spin–orbit coupling or phonons, as the bare bands' conductivity masses, averaged over each edge's carriers at 300 K", "program": "The DFT code and BoltzTraP2 26.3.1", "known_error": "We have no test on magnets, whose masses depend strongly on the functional."}, "notes": ["A carrier's mass is the harmonic mean over directions.", "The distance to the next band is the least at one k-point, among the states within 0.1 eV of the edge.", "Spin–orbit coupling on its heavy atoms can change the masses markedly.", "The moments are held in their order, which a real crystal may have lost at 300 K. Another order, even of nearly the same energy, can halve or double a heavy mass.", "The remaining notes are on the crystal's structure and ground state.", "The gap in r²SCAN+rVV10 is typically 20 to 30% too narrow, by our tests.", "With spin–orbit coupling a gap in r²SCAN+rVV10 is usually too narrow, so it needn't be nearer the real one than the gap without.", "r²SCAN+rVV10 can choose the wrong magnetic order, or give one to a crystal that really has none."], "caution": "The crystal's structure or ground state is in some doubt; see the notes after the results.", "values": {"electron_mass_mₑ": 1.9, "electron_masses_by_direction_mₑ": {"along a": 1.2, "along b": 2.6, "along c": 3.0}, "electron_density_of_states_mass_mₑ": 2.3, "effective_density_of_conduction_states_at_300_K_per_cm3": 8.9e+19, "distance_to_the_next_conduction_band_of_its_spin_eV": 0.0, "hole_mass_mₑ": 0.78, "hole_masses_by_direction_mₑ": {"along a": 0.67, "along b": 0.75, "along c": 0.99}, "hole_density_of_states_mass_mₑ": 1.3, "effective_density_of_valence_states_at_300_K_per_cm3": 3.5e+19, "distance_to_the_next_valence_band_of_its_spin_eV": 0.31}, "structure": {"cell": {"a": 4.111, "b": 14.351, "c": 10.936}, "sites": [["Tl", "4c", 0, 0.2512, 0.25], ["Gd", "4a", 0, 0, 0], ["Zn", "4c", 0, 0.5392, 0.25], ["Se", "4c", 0, 0.9347, 0.25], ["Se", "8f", 0, 0.3679, 0.5642]], "relaxed_in": "r²SCAN+rVV10", "starting_structure": "a calculated one from the Open Quantum Materials Database"}, "ground_state": {"method": "r²SCAN+rVV10", "program": "dft", "energy_above_hull_meV_per_atom": 31, "magnetic_order": "antiferromagnetic"}, "notes_on_the_results": {"notes": ["The magnetic cell is twice as large as the crystal's primitive cell. That folds the bands, so the next band can be the same one, brought from another wavevector.", "The remaining notes are on the crystal's structure and ground state.", "The ground state's band edges weren't searched for again with spin–orbit coupling, so its gap with that may be too wide."]}, "run_times": {"this_property": ["r²SCAN+rVV10 single point with band energies, 9 runs (24 atoms, 72 k-points, spin-polarised): from 37 s (bands at 1 k-point) to 5.1 min (bands at 160 k-points) on 16 vCPUs (Intel Xeon), summing to 29 min.", "BoltzTraP2, band interpolation and Boltzmann transport (24 atoms, 44 bands, 537 irreducible k-points): 31 s on 4 vCPUs (AMD EPYC).", "Together these used 7.6 vCPU-hours."]}}